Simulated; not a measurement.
{"formula": "Ti2CoAl", "space_group": "I4/mmm", "property": "Bader charges", "method": {"name": "r²SCAN, with Bader's analysis of the density", "program": "our DFT code", "known_error": "In our tests on over 100 crystals, our DFT code's and VASP's mean charges of an element differed by 0.01 e in the median, and by about 0.3 e at most, in perchlorates, where our DFT code's match a calculation with all the electrons."}, "notes": ["Sites are numbered by element in the order of the structure's list, and are given only where an element's atoms differ by 0.05 e or more.", "A Bader charge is not an oxidation state: in a salt it's usually smaller, and in an alloy it also counts how the atoms share the space.", "Our own script averages the atoms' charges, and gives any maximum of the density on a bond between two like atoms of a non-metal or metalloid to those atoms.", "Electrons between the atoms, as in an electride, count as an atom's unless the density has a maximum there.", "The remaining notes are on the crystal's structure and ground state.", "r²SCAN puts the magnetic metals Cr, Fe and Co too low in energy beside many of their compounds, so one that has been made can seem unstable, most of all where that element is among its competing phases.", "r²SCAN can give a metal moments that are too large, or that the real one lacks, and can choose the wrong order."], "caution": "The crystal's structure or ground state is in some doubt; see the notes after the results.", "structure": {"cell": {"a": 4.115, "c": 13.749}, "sites": [["Ti", "4c", 0, 0.5, 0], ["Ti", "4e", 0, 0, 0.1455], ["Co", "4d", 0, 0.5, 0.25], ["Al", "4e", 0, 0, 0.3556]], "relaxed_in": "r²SCAN", "starting_structure": "a calculated one from the Alexandria database"}, "values": {"mean_charges_e": {"Ti": 0.71, "Co": -1.76, "Al": 0.34}, "charges_of_unlike_sites_e": {"Ti1": 0.44, "Ti2": 0.98}, "mean_basin_volumes_Å3": {"Ti": 13.3, "Co": 18.2, "Al": 13.4}}, "ground_state": {"method": "r²SCAN", "program": "our DFT code", "energy_above_hull_meV_per_atom": 54, "magnetic_order": "ferromagnetic", "kind_of_order_is_decided_in_this_method": false}, "notes_on_the_results": {"notes": ["The remaining notes are on the crystal's structure and ground state.", "The magnetic order is undecided, since the lowest states are too close to rank with confidence."]}, "run_times": {"this_property": ["Our DFT code, r²SCAN single point with Bader charges (8 atoms, 800 k-points, spin-polarised): 69 s on 4 vCPUs (AMD EPYC)."]}}